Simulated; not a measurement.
{"formula": "La2PdInO6", "space_group": "P2_1/c", "property": "vacancy", "of": {"defect": "La vacancy", "charge": 0}, "method": {"name": "r²SCAN supercell, relaxed in a fixed cell", "program": "dft", "known_error": "In 25 pure metals the vacancy's energy was 0.3 eV from the measured one on average and up to 1.1 eV off, and five vacancies other than O's in compounds with a gap were 0.2 to 1.1 eV too low; no alloy or metallic compound was checked, and of magnetic compounds only two oxides, whose O vacancies were 0.3 and 0.9 eV too high."}, "notes": ["Only the neutral defect was calculated, though in a crystal with a gap a charged one may cost less.", "The remaining notes are on the crystal's structure and ground state.", "r²SCAN can choose the wrong magnetic order, or give one to a crystal that really has none."], "caution": "Some of these results are doubtful; see the notes after them.", "structure": {"cell": {"a": 5.65, "b": 6.06, "c": 9.756, "beta": 125.12}, "sites": [["La", "4e", 0.2324, 0.0683, 0.7511], ["Pd", "2a", 0, 0, 0], ["In", "2d", 0.5, 0, 0.5], ["O", "4e", 0.1397, 0.1851, 0.4418], ["O", "4e", 0.2497, 0.6895, 0.4495], ["O", "4e", 0.35, 0.0374, 0.2411]], "relaxed_in": "r²SCAN", "starting_structure": "a calculated one from the Alexandria database"}, "values": {"formation_energy_with_its_atom_put_in_its_element_eV": null, "element_as": null, "change_of_net_moment_muB": null}, "ground_state": {"method": "r²SCAN", "program": "dft", "energy_above_hull_meV_per_atom": 61, "magnetic_order": "antiferromagnetic"}, "notes_on_the_results": {"notes": ["Those differ slightly, which adds to the error of any difference between the runs, and can by itself fail a check.", "Its energy isn't settled. It changes the moments of atoms over 5.1 Å away by up to 0.6 μB, so the supercell has left the crystal's magnetic state. In a supercell of 80 atoms that repeats every 11.3 Å, the calculation gave 9.03 eV for the vacancy on La, against double hcp La (space group P6_3/mmc). The cell's net moment changed by 1.00 μB. A lone vacancy's energy in this crystal may be very different, so nothing here counts as a value. A learned potential (PET-OMat) gave DFT its first guess. 16 further starting structures for DFT had a new bond between two of the vacancy's anions, or one anion moved into the empty site. One of the second kind gave the lowest form.", "The remaining notes are on the crystal's structure and ground state.", "Without a U, the gap in r²SCAN of a compound with moments on an open d shell can be several times too narrow."]}, "run_times": {"this_property": ["The learned potential PET-OMat, relaxations of a supercell with a vacancy (79 atoms, 2 defect positions): 74 s on 16 vCPUs (Intel Xeon).", "r²SCAN relaxation in a fixed cell, 16 runs (12 k-points, spin-polarised): from 2.8 min (80 atoms, 6 steps) to 10 min (79 atoms, 19 steps) on 16 vCPUs (AMD EPYC), summing to 83 min.", "r²SCAN relaxation in a fixed cell, 5 runs (79 atoms, 12 k-points, spin-polarised): from 44 min (14 steps) to 75 min (22 steps) on 16 vCPUs (AMD EPYC), summing to 5.0 h.", "r²SCAN single point, 9 runs (spin-polarised): from 14 s (40 atoms, 24 k-points) to 4.0 min (79 atoms, 48 k-points) on 16 vCPUs (AMD EPYC), summing to 23 min.", "Together these used 108 vCPU-hours.", "Its runs, timed or not, include those on the perfect crystal, but not any shared ones behind its element's energy."]}}